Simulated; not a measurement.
{"formula": "La8GeBi3Te4", "space_group": "R-3m", "property": "electric field gradients and quadrupole couplings", "method": {"name": "r²SCAN+rVV10", "program": "dft", "known_error": "In our tests on 74 crystals, 83 quadrupole couplings of various elements lay typically 10% from the measured ones, and within 25% four times in five, though small ones can be far off."}, "notes": ["The gradients are for atoms at rest. Vzz is the tensor's principal value of largest size. A coupling is the size of eQVzz/h, for the isotope's tabulated quadrupole moment Q (Stone, IAEA, INDC(NDS)-0833, 2021, and for Bi arXiv:2503.19488). A site's number counts its element's sites in the structure's order. The gradients are calculated with harder PAW data than usual, which can change the gradients at elements other than Bi by about a tenth.", "Spin–orbit coupling is left out, which can move the gradients at and beside Bi and Te. In our tests it moved some heavy elements' by next to nothing, and Bi's in Bi₂Se₃ by over half."], "caution": "Some of these results are doubtful; see the notes after them.", "structure": {"cell": {"a": 9.215, "c": 22.506}, "sites": [["La", "6c", 0, 0, 0.2509], ["La", "18h", 0.1598, 0.8402, 0.0792], ["Ge", "3a", 0, 0, 0], ["Bi", "9e", 0.5, 0, 0], ["Te", "3b", 0, 0, 0.5], ["Te", "9d", 0.5, 0, 0.5]], "relaxed_in": "r²SCAN+rVV10", "starting_structure": "a calculated one from the Alexandria database"}, "values": {"sites": {"La1": {"Vzz_1e21_V_per_m2": 0.11, "asymmetry": 0.0, "isotope": "139La", "quadrupole_coupling_size_MHz": 0.571, "highest_NQR_line_MHz": 0.122}, "La2": {"Vzz_1e21_V_per_m2": -1.23, "asymmetry": 0.16, "isotope": "139La", "quadrupole_coupling_size_MHz": 6.12, "highest_NQR_line_MHz": 1.31}, "Ge": {"Vzz_1e21_V_per_m2": 0.93, "asymmetry": 0.0, "isotope": "73Ge", "quadrupole_coupling_size_MHz": 4.42, "highest_NQR_line_MHz": 0.737}, "Bi": {"Vzz_1e21_V_per_m2": 4.32, "asymmetry": 0.51, "Vzz_axis": "at 43° to its shortest bond (to La)", "isotope": "209Bi", "quadrupole_coupling_size_MHz": 44.0, "highest_NQR_line_MHz": 7.18}, "Te1": {"Vzz_1e21_V_per_m2": -2.52, "asymmetry": 0.0}, "Te2": {"Vzz_1e21_V_per_m2": 1.81, "asymmetry": 0.91}}}, "ground_state": {"method": "r²SCAN+rVV10", "program": "dft", "energy_above_hull_meV_per_atom": 12, "magnetic_order": "none"}, "notes_on_the_results": {"notes": ["By Löwdin's projections, Bi's p orbital along the axis of Vzz holds 1.29 electrons, and the two across it 1.28 each on average. These counts move charge from anions to cations, so they compare only between sites with like neighbours, and to about 0.03 electron. In our tests an imbalance of under 0.2 electron followed the gradient poorly.", "At La1, La2, Ge, Te1 and Te2, a coarser mesh of k-points may change the gradient by up to a quarter, or by 0.04 × 10²¹ V/m² where it is small.", "Where the asymmetry is near 1, Vzz's sign and axis say little."]}, "run_times": {"this_property": ["r²SCAN+rVV10 single point with electric field gradients, 2 runs (16 atoms, 800 eV cutoff): 59 s (6×6×6 k-mesh) and 60 s (7×7×7 k-mesh) on 16 vCPUs (AMD EPYC).", "r²SCAN+rVV10 single point (16 atoms, 432 k-points): 68 s on 16 vCPUs (AMD EPYC).", "Together these used 50 vCPU-minutes."]}}